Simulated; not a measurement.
{"formula": "FeSi", "space_group": "P2_13", "property": "the elastic constants, and the bulk, shear and Young's moduli", "method": {"name": "small strains, starting from the crystal as relaxed in PBEsol", "program": "our DFT code", "run_in": "PBEsol", "as_run": ["Our DFT code strained the relaxed crystal, in PBEsol."], "in_general": "The cell is strained slightly along each independent direction, its atoms are relaxed, and the elastic constants are read from the stresses, in the ground state's own method and magnetic order. The moduli are Hill's means for a dense polycrystal at 0 K. They say how a perfect crystal gives at first, and nothing of when it yields or breaks. Our DFT code, VASP or ABINIT gives the forces and stresses, and our own scripts fit the constants to them. Outside our DFT code they also relax the atoms, and they correct VASP's stress for its cutoff."}, "notes": ["Our DFT code strained the relaxed crystal, in PBEsol."], "values": {"bulk_modulus_in_GPa": 239, "shear_modulus_in_GPa": 153, "Young's_modulus_in_GPa": 379}, "structure": {"cell": {"a": 4.403}, "sites": [["Fe", "4a", 0.1131, 0.1131, 0.1131], ["Si", "4a", 0.409, 0.409, 0.409]], "relaxed_in": "PBEsol", "starting_structure": "a calculated one from the Materials Project"}, "notes_on_the_results": {"notes": ["Elastic constants in GPa (atoms relaxed under strains of about 1%): C₁₁ = 422, C₁₂ = 148, C₄₄ = 166.", "A polycrystal, by Hill's mean: bulk modulus 239 GPa, shear modulus 153 GPa, Young's modulus 379 GPa, Poisson's ratio 0.24."]}, "run_times": {"this_calculation": ["Our DFT code, PBEsol relaxation in a fixed cell for the elastic constants, 2 runs (8 atoms, 15×15×15 k-mesh): 2.0 min (4 steps) and 2.3 min (5 steps) on 16 vCPUs (Intel Xeon)."]}}